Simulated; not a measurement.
{"formula": "Sr3Al4Si2", "space_group": "C2/m", "property": "Bader charges", "method": {"name": "r²SCAN, with Bader's analysis of the density", "program": "our DFT code", "known_error": "In our tests on over 100 crystals, our DFT code's and VASP's mean charges of an element differed by 0.01 e in the median, and by about 0.3 e at most, in perchlorates, where our DFT code's match a calculation with all the electrons."}, "notes": ["A Bader charge is not an oxidation state: in a salt it's usually smaller, and in an alloy it also counts how the atoms share the space.", "Our own script averages the atoms' charges, and gives any maximum of the density on a bond between two like atoms of a non-metal or metalloid to those atoms.", "Electrons between the atoms, as in an electride, count as an atom's unless the density has a maximum there."], "caution": "Some of these results are doubtful; see the notes after them.", "structure": {"cell": {"a": 12.201, "b": 4.332, "c": 8.911, "beta": 95.47}, "sites": [["Sr", "2a", 0, 0, 0], ["Sr", "4i", 0.3315, 0, 0.3354], ["Al", "4i", 0.0527, 0, 0.3832], ["Al", "4i", 0.2739, 0, 0.9385], ["Si", "4i", 0.3865, 0, 0.7211]], "relaxed_in": "r²SCAN", "starting_structure": "a calculated one from the Alexandria database"}, "values": {"mean_charges_e": {"Sr": 1.35, "Al": null, "Si": -2.41}, "mean_basin_volumes_Å3": {"Sr": 20.9, "Al": 19.3, "Si": 40.4}, "electrons_outside_the_atoms_per_formula_unit": null}, "ground_state": {"method": "r²SCAN", "program": "our DFT code", "energy_above_hull_meV_per_atom": 8, "magnetic_order": "none"}, "notes_on_the_results": {"notes": ["The density has maxima away from the nuclei, whose 1.93 electrons per formula unit belong to no atom.", "Some are so faint that a small change of the density could remove them. Al has +0.68 e with them and about +0.19 without, so its charge is not settled.", "The basins leave out 6% of the cell, where the density is under 0.001 electrons per bohr³ or belongs to no atom."]}, "run_times": {"this_property": ["Our DFT code, r²SCAN single point with Bader charges (9 atoms, 384 k-points): 6 s on 16 vCPUs (AMD EPYC)."]}}